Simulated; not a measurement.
{"formula": "TaIrGe", "space_group": "F-43m", "property": "spin–orbit splittings at the band edges", "method": {"name": "r²SCAN with spin–orbit coupling", "program": "dft", "known_error": "In our tests on 11 semiconductors with no atom heavier than tellurium, r²SCAN's split-off energies were typically 5% under the measured ones (in Carrier and Wei, arXiv:cond-mat/0403409), while its gaps are usually too narrow, and its spin splittings have had only one test against measurement (Sakano et al., arXiv:1205.3005)."}, "notes": ["The bands, and so the gap, were made self-consistent with spin–orbit coupling, with no atom moved.", "Coordinates of k are in the reciprocal axes of the conventional cell.", "The remaining notes are on the crystal's structure and ground state.", "In an intermetallic compound, boride, carbide or silicide of a transition metal, the gap in r²SCAN can be too wide as well as too narrow."], "structure": {"cell": {"a": 5.984}, "sites": [["Ta", "4a", 0, 0, 0], ["Ir", "4c", 0.25, 0.25, 0.25], ["Ge", "4b", 0.5, 0.5, 0.5]], "relaxed_in": "r²SCAN", "starting_structure": "a calculated one from the Alexandria database"}, "values": {"r²SCAN_gap_without_the_coupling_eV": 1.17, "r²SCAN_gap_with_the_coupling_eV": 1.12, "valence_top_at": "near k = (0.47, 0.47, 0.47)", "conduction_bottom_at": "X", "valence_spin_splitting_meV": 38, "valence_spin_splitting_coefficient_α_eV_Å": 0.38, "conduction_spin_splitting_meV": 0, "conduction_spin_splitting_coefficient_α_eV_Å": "under 0.05"}, "measured": ["Measured: band gap 1.64 eV (cubic half-Heusler (LiAlSi-type), ceramic, 300 K, UV-vis diffuse reflectance)."], "ground_state": {"method": "r²SCAN", "program": "dft", "energy_above_hull_meV_per_atom": 0, "magnetic_order": "none"}, "notes_on_the_results": {"notes": ["Without the coupling, neither edge is a threefold level that lies clear of the other bands, so no split-off energy is given.", "Spins at the valence edge: the band's two branches lie 38 meV apart. The edge lies 0.051 Å⁻¹ from L, where time reversal makes them meet, and 11 meV higher than the band there. Near L they part by 2αk, with a linear coefficient α of 0.38 eV Å along [1 1 1] and next to nothing across it. The two branches carry next to no spin.", "Spins at the conduction edge: the band's two branches lie within 1 meV of each other. Near X they have no splitting that is linear in k, or one with a coefficient under 0.05 eV Å. The fit gives about 0.010, which is too small to be resolved here."]}, "run_times": {"this_property": ["r²SCAN+SOC single point with band energies (3 atoms, 6×6×6 k-mesh, with a search for the band edges over many further k-points): 9 s on 4 vCPUs (AMD EPYC)."]}}